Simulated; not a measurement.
{"material": "amorphous SiO₂/largely crystalline HfO₂ with an oxide layer of 75% Mg and 25% Ga", "family": "dipole layers between amorphous silica and largely crystalline hafnia", "design": {"dopant": "Ga", "codopant": "Mg", "share": 75}, "added_cations_1e14_per_cm2": {"Ga": 1.81, "Mg": 5.44}, "method": "Learned potentials made this structure. NEP89 quenched the two films, and PET-MAD relaxed them, and then, with every mass set to 25 u, melted the middle of the stack at 5000 K, held it at 3200 K for 4.5 ps, cooled it to 1400 K in 9 ps and then to 100 K, and relaxed it. r²SCAN at 500 eV (PAW, Γ point, dipole correction) then relaxed it for up to 12 steps, towards 0.12 eV/Å. Atoms tagged 0 stayed where the potentials put them, and those tagged 2 moved as one body. The undoped stacks' and crystalline oxides' values were calculated beforehand in the DFT code, with the same PAW files. A threshold shift is the vacuum step of a blank, which is the same stack with a layer of HfO₂, less this stack's.", "check_against_measurements": "This method missed its check: for six elements, differences between mean shifts were 0.32 V off, where 0.25 was allowed and predicting no change gives 0.44. That supports a large change's direction, and not its size. The other quantities are unchecked. No measured shift was compared for Ga.", "limits": "There is no silicon channel, gate metal or fixed charge, and the layer was put at the interface by hand. The potentials have no explicit long-range electrostatics. PET-MAD's energies favour large dipoles more than r²SCAN's do, so it probably exaggerates differences between layers. The slab's free faces can set its gap. The melt's height is fixed by an assumed volume for each oxide, which the added thickness mostly repeats.", "note": "This is one small glass. Its step scatters from glass to glass by 0.6 to 1.2 V, depending on the layer, so only the mean of many is a prediction. A state's shares are as the DFT code divides it among the atoms, and another division would give other shares.", "zero_of_the_shifts": "The blank only adds HfO₂ to HfO₂, which should shift nothing, yet its vacuum step lies 0.26 ± 0.05 V from that of the stack with no layer, for an unknown cause. So the zero of these shifts is unsure by about that much, and those from the blank were mostly more negative than the measured ones. This layer's mean shift is negative from the blank and positive from the stack with no layer, so the calculation doesn't show which way it moves a threshold.", "threshold_shift_of_all_cells_V": {"mean": -0.257, "standard_error": 0.077, "cells": 128, "mean_from_the_stack_with_no_layer": 0.007}, "r2SCAN": {"vacuum_step_hafnia_less_silica_eV": -0.002, "slab_gap_eV": 4.01, "highest_filled_state_shares": {"Si": 0.0, "O": 0.94, "Hf": 0.02, "Mg": 0.02, "Ga": 0.01}, "lowest_empty_state_shares": {"Si": 0.01, "O": 0.53, "Hf": 0.33, "Mg": 0.04, "Ga": 0.07}, "threshold_shift_V": -0.394, "largest_force_left_eV_per_angstrom": 0.107, "dopants": {"Ga": {"effective_coordination_number": 3.85, "oxygen_bond_angstrom": 1.859, "share_of_its_oxygens_on_Si": 0.12, "share_of_its_oxygens_on_Hf": 0.88}, "Mg": {"effective_coordination_number": 4.5, "oxygen_bond_angstrom": 2.047, "share_of_its_oxygens_on_Si": 0.35, "share_of_its_oxygens_on_Hf": 0.75}}, "Si_O_Si_bridges": 43, "oxygens_on_one_Si": 10, "O_O_bonds": 0}, "structure_from_the_learned_potentials": {"cell_angstrom": [10.5, 10.5, 29.0], "elements": "Si O O Si Si Si Si O O Si Si O Si O O O O O O Si O O Si O O O O Si O Si O Si O O O O O O Si O O O Si O Si O Si Si O Si O Si Si O O Si O O O O O O O Si O Si O O O O O O O O O O Hf O O O O O O Hf Hf O Hf Hf Hf Hf O Hf O O Hf Hf Hf O O O O O O Hf Hf O O O O O O O Hf O O Hf O O O O O Hf O Hf O O O O O O O Hf O Hf O Hf Hf O O O Hf O Hf Hf Mg Mg Mg O O Mg O O Ga Mg Mg O O O O O Ga", "tags": "11100111110010101000110110011010100010101011100001110010100110110111010111121121121111111211121121112122112111212211122121112212122112112111221111111111111111111", "positions_angstrom": [[9.434, 8.322, 12.794], [4.246, 4.174, 10.778], [3.829, 7.422, 11.079], [3.596, 3.694, 6.556], [5.059, 10.08, 8.376], [7.448, 4.332, 12.12], [5.008, 5.617, 14.57], [0.088, 9.43, 12.273], [10.101, 2.174, 13.535], [2.267, 7.089, 11.372], [6.963, 6.134, 8.143], [6.933, 4.547, 8.434], [0.873, 9.675, 10.834], [4.485, 0.013, 5.166], [6.17, 3.39, 12.505], [4.47, 0.942, 7.68], [1.425, 2.319, 11.8], [0.477, 1.61, 7.823], [4.698, 9.013, 7.228], [1.615, 8.083, 7.015], [4.28, 4.852, 13.33], [10.209, 5.784, 9.292], [4.222, 6.594, 6.509], [10.355, 4.14, 11.379], [7.928, 3.666, 10.706], [10.227, 4.294, 7.165], [6.672, 10.283, 8.542], [4.687, 8.789, 11.219], [3.891, 2.151, 12.383], [5.058, 1.201, 6.163], [8.394, 4.331, 13.412], [3.952, 9.093, 5.764], [10.379, 10.39, 9.747], [4.401, 7.62, 5.228], [2.312, 8.982, 5.806], [0.42, 6.954, 6.942], [1.889, 5.656, 10.786], [8.428, 6.353, 7.441], [4.291, 3.112, 9.53], [5.656, 6.439, 7.251], [1.393, 8.18, 10.502], [4.059, 3.789, 8.104], [2.734, 1.564, 11.352], [3.258, 1.915, 9.868], [7.196, 3.238, 9.337], [4.502, 2.638, 5.712], [7.608, 0.792, 7.644], [0.862, 3.185, 7.64], [8.03, 2.126, 8.515], [7.258, 7.254, 11.024], [2.023, 7.18, 12.993], [0.685, 4.799, 10.152], [9.959, 5.845, 7.682], [2.048, 3.235, 6.54], [8.719, 7.824, 11.43], [10.395, 0.1, 8.077], [6.996, 7.055, 9.456], [1.39, 3.783, 9.067], [3.802, 5.15, 5.908], [4.52, 9.654, 9.836], [2.194, 0.031, 11.253], [8.996, 0.065, 7.214], [1.749, 10.008, 14.646], [4.596, 3.642, 12.28], [0.916, 9.347, 7.816], [0.456, 3.275, 12.662], [5.787, 2.498, 9.616], [6.257, 8.435, 11.468], [6.688, 1.162, 6.328], [1.344, 4.353, 13.492], [2.917, 7.122, 7.424], [6.985, 5.869, 11.804], [3.328, 0.245, 19.665], [1.475, 3.454, 19.112], [8.881, 10.28, 19.243], [6.7, 0.373, 23.834], [7.344, 3.592, 17.909], [0.879, 2.076, 17.033], [8.63, 6.149, 22.194], [10.028, 4.699, 15.266], [6.137, 9.497, 15.339], [9.894, 4.109, 21.453], [4.635, 7.577, 17.517], [9.644, 1.048, 17.677], [1.015, 5.954, 14.581], [6.357, 5.188, 18.608], [2.497, 1.688, 18.372], [5.279, 6.682, 19.35], [0.098, 2.497, 20.49], [5.228, 5.949, 22.704], [9.084, 7.604, 20.028], [5.511, 2.451, 20.874], [10.363, 5.639, 18.842], [3.54, 9.54, 22.662], [6.847, 10.44, 19.043], [10.305, 6.032, 20.894], [7.566, 7.727, 21.488], [3.95, 2.71, 19.584], [7.651, 7.534, 16.523], [8.599, 5.203, 17.156], [6.612, 4.95, 23.678], [3.576, 5.476, 18.929], [0.332, 7.65, 21.958], [5.46, 9.992, 22.644], [3.199, 5.999, 17.028], [6.532, 8.409, 19.69], [7.374, 2.816, 21.745], [6.242, 6.177, 21.032], [6.618, 2.099, 19.16], [3.662, 7.831, 20.293], [1.952, 2.612, 21.579], [0.294, 8.483, 18.304], [2.704, 0.684, 21.407], [6.026, 8.02, 22.814], [4.346, 4.991, 15.908], [9.247, 7.104, 17.979], [6.596, 5.584, 14.769], [6.345, 0.405, 21.027], [4.586, 4.236, 21.681], [8.949, 2.689, 16.536], [3.473, 6.68, 23.206], [2.874, 4.225, 20.491], [2.258, 7.41, 15.723], [0.938, 8.882, 16.46], [8.508, 9.406, 22.105], [9.852, 0.941, 21.549], [5.288, 10.313, 17.835], [8.865, 2.536, 23.784], [10.179, 7.181, 16.121], [1.801, 5.775, 21.172], [4.42, 1.426, 22.231], [10.478, 4.004, 17.271], [3.643, 1.891, 16.786], [8.142, 1.065, 22.665], [9.983, 10.272, 16.056], [10.135, 9.506, 20.737], [8.266, 4.192, 22.879], [9.341, 2.87, 18.897], [0.737, 0.823, 19.372], [4.389, 0.715, 14.733], [2.423, 7.808, 21.962], [1.419, 9.739, 21.71], [8.497, 5.963, 15.137], [5.73, 1.118, 16.219], [5.76, 10.452, 13.615], [3.782, 9.236, 18.556], [8.026, 9.964, 15.475], [4.327, 9.521, 12.6], [7.126, 1.145, 14.57], [10.48, 0.237, 13.923], [2.443, 10.04, 17.24], [6.257, 3.015, 16.461], [5.85, 7.916, 16.084], [8.418, 2.661, 14.573], [3.196, 8.503, 13.968], [9.816, 6.932, 13.625], [7.651, 0.494, 17.196], [1.603, 5.006, 16.484], [8.739, 9.324, 13.81], [4.716, 7.235, 14.639], [2.852, 0.628, 15.644]]}, "structure_after_r2SCAN": {"cell_angstrom": [10.5, 10.5, 29.0], "elements": "Si O O Si Si Si Si O O Si Si O Si O O O O O O Si O O Si O O O O Si O Si O Si O O O O O O Si O O O Si O Si O Si Si O Si O Si Si O O Si O O O O O O O Si O Si O O O O O O O O O O Hf O O O O O O Hf Hf O Hf Hf Hf Hf O Hf O O Hf Hf Hf O O O O O O Hf Hf O O O O O O O Hf O O Hf O O O O O Hf O Hf O O O O O O O Hf O Hf O Hf Hf O O O Hf O Hf Hf Mg Mg Mg O O Mg O O Ga Mg Mg O O O O O Ga", "tags": "11100111110010101000110110011010100010101011100001110010100110110111010111121121121111111211121121112122112111212211122121112212122112112111221111111111111111111", "positions_angstrom": [[9.204, 8.532, 12.733], [4.185, 4.218, 10.747], [3.661, 7.516, 11.069], [3.596, 3.694, 6.556], [5.059, 10.08, 8.376], [7.348, 4.479, 12.05], [4.723, 5.766, 14.531], [-0.094, 9.584, 12.242], [9.847, 2.356, 13.501], [2.112, 7.162, 11.38], [6.963, 6.134, 8.143], [6.933, 4.547, 8.434], [0.736, 9.734, 10.828], [4.485, 0.013, 5.166], [6.108, 3.521, 12.487], [4.47, 0.942, 7.68], [1.482, 2.349, 12.122], [0.477, 1.61, 7.823], [4.698, 9.013, 7.228], [1.615, 8.083, 7.015], [4.108, 4.898, 13.286], [10.189, 5.78, 9.289], [4.222, 6.594, 6.509], [10.352, 4.066, 11.312], [7.88, 3.717, 10.704], [10.227, 4.294, 7.165], [6.672, 10.283, 8.542], [4.524, 8.875, 11.213], [3.985, 2.135, 12.301], [5.058, 1.201, 6.163], [8.26, 4.592, 13.346], [3.952, 9.093, 5.764], [10.265, 10.42, 9.716], [4.401, 7.62, 5.228], [2.312, 8.982, 5.806], [0.42, 6.954, 6.942], [1.816, 5.699, 10.816], [8.428, 6.353, 7.441], [4.252, 3.119, 9.539], [5.656, 6.439, 7.251], [1.21, 8.225, 10.509], [4.059, 3.789, 8.104], [2.677, 1.598, 11.395], [3.16, 1.974, 9.893], [7.174, 3.235, 9.338], [4.502, 2.638, 5.712], [7.608, 0.792, 7.644], [0.862, 3.185, 7.64], [8.03, 2.126, 8.515], [7.111, 7.376, 10.951], [1.828, 7.312, 12.98], [0.673, 4.802, 10.137], [9.959, 5.845, 7.682], [2.048, 3.235, 6.54], [8.55, 7.989, 11.358], [10.395, 0.1, 8.077], [6.936, 7.156, 9.377], [1.39, 3.783, 9.067], [3.802, 5.15, 5.908], [4.436, 9.719, 9.812], [2.049, 0.108, 11.18], [8.996, 0.065, 7.214], [1.393, 10.248, 14.598], [4.536, 3.714, 12.257], [0.916, 9.347, 7.816], [0.355, 3.364, 12.711], [5.754, 2.506, 9.629], [6.077, 8.493, 11.447], [6.688, 1.162, 6.328], [1.097, 4.53, 13.554], [2.917, 7.122, 7.424], [6.824, 5.967, 11.666], [2.896, 0.705, 19.602], [0.991, 3.916, 19.026], [8.406, 10.778, 19.189], [6.207, 0.86, 23.747], [6.894, 4.002, 17.798], [0.425, 2.48, 16.982], [8.137, 6.636, 22.107], [9.717, 5.021, 15.254], [5.712, 9.817, 15.183], [9.401, 4.596, 21.366], [4.254, 7.97, 17.403], [9.196, 1.429, 17.569], [0.738, 6.178, 14.559], [5.926, 5.641, 18.484], [2.049, 2.133, 18.299], [4.835, 7.124, 19.262], [-0.392, 2.974, 20.412], [4.735, 6.436, 22.617], [8.58, 8.064, 19.928], [5.018, 2.928, 20.784], [9.888, 6.082, 18.784], [3.048, 10.028, 22.575], [6.382, 10.898, 18.968], [9.808, 6.516, 20.825], [7.074, 8.214, 21.401], [3.457, 3.181, 19.505], [7.272, 7.914, 16.368], [8.181, 5.581, 17.061], [6.119, 5.438, 23.591], [3.145, 5.926, 18.87], [-0.161, 8.137, 21.871], [4.967, 10.479, 22.557], [2.877, 6.356, 16.928], [6.042, 8.888, 19.61], [6.881, 3.303, 21.657], [5.766, 6.646, 20.946], [6.143, 2.546, 19.071], [3.192, 8.291, 20.205], [1.459, 3.099, 21.492], [-0.212, 8.951, 18.223], [2.211, 1.171, 21.32], [5.533, 8.507, 22.727], [3.948, 5.224, 15.84], [8.798, 7.519, 17.901], [6.314, 5.74, 14.708], [5.852, 0.892, 20.94], [4.093, 4.723, 21.594], [8.5, 3.055, 16.462], [2.981, 7.168, 23.119], [2.376, 4.71, 20.42], [1.915, 7.745, 15.658], [0.516, 9.21, 16.382], [8.016, 9.894, 22.018], [9.36, 1.428, 21.462], [4.841, 10.722, 17.738], [8.372, 3.023, 23.696], [9.795, 7.534, 16.079], [1.308, 6.262, 21.084], [3.928, 1.914, 22.143], [10.067, 4.395, 17.255], [3.183, 2.243, 16.709], [7.649, 1.552, 22.578], [9.586, 10.633, 15.954], [9.654, 9.994, 20.66], [7.773, 4.679, 22.792], [8.864, 3.3, 18.809], [0.297, 1.281, 19.331], [3.943, 1.012, 14.673], [1.931, 8.295, 21.875], [0.926, 10.226, 21.623], [8.186, 6.261, 15.069], [5.332, 1.45, 16.116], [5.328, 10.903, 13.482], [3.343, 9.67, 18.512], [7.62, 10.232, 15.343], [4.104, 9.666, 12.543], [6.759, 1.456, 14.475], [10.146, 0.447, 13.869], [1.982, 10.394, 17.202], [5.812, 3.348, 16.381], [5.47, 8.245, 15.961], [8.116, 2.914, 14.486], [2.903, 8.734, 13.967], [9.587, 7.172, 13.58], [7.217, 0.81, 17.086], [1.245, 5.374, 16.504], [8.468, 9.552, 13.709], [4.411, 7.394, 14.565], [2.433, 0.927, 15.619]]}, "run_times": ["melt and quench of 2 cells with the learned potential PET-MAD, 64 runs (161 atoms): 2,047 to 5,762 s each on 4 vCPUs (AMD EPYC, Intel Xeon).", "r²SCAN relaxation, 128 runs (161 atoms): 95 to 1,109 s each on 16 vCPUs (AMD EPYC, Intel Xeon).", "HSE06 single point, 4 runs (161 atoms): 437 to 727 s each on 16 vCPUs (AMD EPYC, Intel Xeon)."]}